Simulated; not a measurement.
{"reaction": "MnBr2 → MnBr + Br", "what": "Loss of Br from manganese dibromide as a radical, in the gas", "about": "Each species is calculated as one uncharged molecule in vacuum, in its lowest form found, whatever its form in a real solid, liquid or vapour. Molecules are chosen to fill series, and some have never been made.", "series": ["Loss of Br from MBr2 as a radical, in the gas", "Loss of X from MnX2 as a radical, in the gas", "Loss of Br from MnBrₙ as a radical, in the gas"], "method": {"program": "The DFT code, in Gaussian basis sets, with all electrons and scalar relativity (X2C).", "structures": "Shapes, conformers and spins were searched with the learned potential OrbMol-v2. The lowest few of each spin were then relaxed in PBE0-D3(BJ), which also gave the harmonic vibrations. That used x2c-TZVPPall on C and H, and the energies' basis on other atoms.", "energies": "Single points on those structures, each with a search for lower electronic states, in x2c-TZVPPall (quadruple zeta from K on) with added diffuse functions, and with no counterpoise correction. Open shells are unrestricted, and so is a singlet where that lowers it. Each species has the spin that is lowest in ωB97M-V, which is the main method. ωB97M(2) is a double hybrid. Its second-order term can fail badly for a partly filled d shell, above all in the first row.", "CCSD(T)": "On restricted Hartree–Fock orbitals, in x2c-TZVPPall, plus MP2's change on going to x2c-QZVPPall with added diffuse functions. Hf to Hg instead have cc-pwCVTZ-PP and cc-pwCVQZ-PP, with core potentials. The valence is correlated, with any shells just under it, and the rest is frozen. It isn't extrapolated to a complete basis.", "thermal_terms": "An ideal gas at 1 bar, of rigid rotors with PBE0-D3(BJ)'s unscaled harmonic vibrations. The entropy of modes under about 100 cm⁻¹ is damped by Grimme's formula. Only one conformer counts, so entropies and free energies of floppy molecules are rough. All the methods share these terms, and the spin–orbit shift.", "charges_and_bond_orders": "Intrinsic charges and spin populations come from the DFT code's own form of intrinsic atomic orbitals, and bond orders are Wiberg–Mayer indices in similar orbitals.", "spin_orbit_coupling": "Only degenerate radicals' first-order lowering is counted, from their PBE0 orbitals, or for a free atom from the DFT code's built-in PBE atom."}, "check_against_measurements": "On 30 measured transition metals' bond enthalpies (nearly all to F, Cl or methyl, and none of them to Zr or Hf), ωB97M-V is off by a mean of 18 kJ/mol (4.8%), and passes the marks that were set beforehand. Its changes between like molecules are 23% off, and 47 of the 49 clear ones have the right sign. The other methods' mean errors are PBE0-D3(BJ) 3.7%, r²SCAN-D4 6.2%, ωB97M(2) 5.3%, CCSD(T) 3.8% on 25. CCSD(T)'s leaves out 1 case with a free Cu atom or opposed spins, withheld by a rule made after this check showed that such values can be far off.", "check_of_the_search": "Of 139 random reactions that were searched again, with 2.5 times the effort and other random starts, 0 of 263 species and 2 of 32 saddles came out over 4 kJ/mol lower. The largest fall in a barrier was 41 kJ/mol (13%). The reaction enthalpies moved by a mean of 0.1 kJ/mol (0.04%). That leaves out 1 whose repeat hadn't ended.", "products_less_reactants": {"enthalpy_at_298_K_kJ_per_mol": {"ωB97M-V": 380.5, "PBE0-D3(BJ)": 377.7, "r²SCAN-D4": 380.8, "ωB97M(2)": 378.0, "CCSD(T)": 377.9}, "agreement": "The 5 values agree on its sign. They span 3 kJ/mol, or 1% of ωB97M-V's.", "its_parts_kJ_per_mol": {"ωB97M-V electronic energy": 397.8, "spin–orbit shift": -15.4, "PBE0-D3(BJ) zero-point energy": -2.6, "heating to 298 K": 0.8}, "PBE0-D3(BJ)_entropy_at_298_K_J_per_mol_K": 128, "ωB97M-V_Gibbs_energy_at_1_bar_kJ_per_mol": {"298 K": 342, "500 K": 315, "700 K": 287}, "D3(BJ)_dispersion's_part_of_PBE0's_value_kJ_per_mol": 4.0}, "the_broken_bond_in_PBE0-D3(BJ)": {"ligand": "Br", "distances_Å": {"Mn–Br": 2.317}, "bond_order": 0.63, "relaxed_force_constant_N_per_m": 193, "ligand's_intrinsic_charge_e": -0.62, "ligand's_Bader_charge_e": -0.63, "electronic_energy_to_part_the_unrelaxed_fragments_kJ_per_mol": 396, "their_relaxation_afterwards_kJ_per_mol": {"the rest": -2, "the ligand": 0}}, "ceilings_on_the_rate": {"method": "A rough ceiling, as no path was searched: the equilibrium constant, times the rate at which the two products would rejoin if every collision of hard spheres 5 Å across did so, and at most kT/h. A barrier to rejoining, a change of spin or the need to line up makes the real rate lower, perhaps by powers of ten. It's the forward rate alone, in the high-pressure limit, so a small molecule at a reactor's pressure can be far slower, and a surface far faster. The rates aren't checked against measurements, and an error of 10 kJ/mol changes one 8-fold at 300 °C. The methods share their entropies, whose error can be tenfold too, and isn't in the spread.", "200 °C": {"log10_of_the_rate_per_s": {"ωB97M-V": -25.4, "PBE0-D3(BJ)": -25.1, "r²SCAN-D4": -25.5, "ωB97M(2)": -25.2, "CCSD(T)": -25.1}, "spread_across_methods_in_powers_of_ten": 0.3, "in_ωB97M-V": {"set_by": "the products' parting", "ΔH_kJ_per_mol": 380, "log10_of_the_prefactor_of_exp(−ΔH/RT)_per_s": 16.5}}, "300 °C": {"log10_of_the_rate_per_s": {"ωB97M-V": -18.1, "PBE0-D3(BJ)": -17.8, "r²SCAN-D4": -18.1, "ωB97M(2)": -17.9, "CCSD(T)": -17.8}, "spread_across_methods_in_powers_of_ten": 0.3, "in_ωB97M-V": {"set_by": "the products' parting", "ΔH_kJ_per_mol": 380, "log10_of_the_prefactor_of_exp(−ΔH/RT)_per_s": 16.5}}, "400 °C": {"log10_of_the_rate_per_s": {"ωB97M-V": -12.9, "PBE0-D3(BJ)": -12.7, "r²SCAN-D4": -12.9, "ωB97M(2)": -12.7, "CCSD(T)": -12.7}, "spread_across_methods_in_powers_of_ten": 0.2, "in_ωB97M-V": {"set_by": "the products' parting", "ΔH_kJ_per_mol": 379, "log10_of_the_prefactor_of_exp(−ΔH/RT)_per_s": 16.5}}}, "species": [{"species": "MnBr2", "name": "manganese dibromide", "formula": "Br2Mn", "spin": "sextet", "⟨S²⟩_in_ωB97M-V": 8.759, "spins_tried": ["doublet", "quartet", "sextet"], "starts_relaxed": {"by the learned potential": 22, "by DFT, until clearly higher": 10}, "in_PBE0-D3(BJ)": {"bonds_to_the_centre": [{"ligand": "Br", "count": 2, "distances_Å": {"Mn–Br": 2.317}, "bond_order": 0.63, "relaxed_force_constant_N_per_m": 193, "ligand's_intrinsic_charge_e": -0.62}], "angles_degrees": {"Br–Mn–Br": [180]}, "centre's_charge_e": {"intrinsic": 1.23, "Bader": 1.26}, "centre's_intrinsic_spin_population": 4.89, "dipole_moment_D": 0.0, "highest_filled_level_eV": -8.1, "orbital_gap_eV": 5.17, "zero_point_energy_kJ_per_mol": 4.3, "entropy_at_298_K_J_per_mol_K": 312, "strongest_harmonic_infrared_bands_[cm⁻¹,km/mol]": [[393, 107]], "atoms_Å": "Mn 0.000 0.000 0.000; Br 2.168 -0.196 0.795; Br -2.168 0.196 -0.795"}}, {"species": "MnBr", "name": "manganese monobromide", "formula": "BrMn", "spin": "septet", "⟨S²⟩_in_ωB97M-V": 12.002, "spins_tried": ["singlet", "triplet", "quintet", "septet"], "electronic_energies_of_other_low_spins_over_this_one_kJ_per_mol": {"broken-symmetry quintet (a mixture of spins, with ⟨S²⟩ = 6.76 in ωB97M-V)": {"ωB97M-V": 21.5, "PBE0-D3(BJ)": 63.5, "r²SCAN-D4": 77.7, "ωB97M(2)": 52.2}}, "starts_relaxed": {"by the learned potential": 32, "by DFT, until clearly higher": 4}, "in_PBE0-D3(BJ)": {"bonds_to_the_centre": [{"ligand": "Br", "count": 1, "distances_Å": {"Mn–Br": 2.381}, "bond_order": 0.56, "relaxed_force_constant_N_per_m": 154, "ligand's_intrinsic_charge_e": -0.76}], "centre's_charge_e": {"intrinsic": 0.76, "Bader": 0.68}, "centre's_intrinsic_spin_population": 5.76, "dipole_moment_D": 2.91, "highest_filled_level_eV": -5.81, "orbital_gap_eV": 3.27, "zero_point_energy_kJ_per_mol": 1.7, "entropy_at_298_K_J_per_mol_K": 265, "strongest_harmonic_infrared_bands_[cm⁻¹,km/mol]": [[284, 48]], "atoms_Å": "Mn 0.000 0.000 0.000; Br -0.067 0.919 2.195"}}, {"species": "Br", "name": "bromine atom", "formula": "Br", "smiles": "[Br]", "spin": "doublet", "⟨S²⟩_in_ωB97M-V": 0.752}], "run_times": ["search over shapes, conformers and spins, with the learned potential OrbMol-v2, 2 runs (2 to 3 atoms): 10 to 14 s each on 4 vCPUs (AMD EPYC).", "PBE0-D3(BJ) relaxations and vibrations, in the DFT code, 3 runs (1 to 3 atoms): 7 to 2,182 s each on 4 vCPUs (AMD EPYC, Intel Xeon).", "single points in four functionals, with PBE0's charges and bond orders, in the DFT code, 4 runs (1 to 3 atoms): 12 to 83 s each on 4 vCPUs (AMD EPYC, Intel Xeon).", "CCSD(T) in a triple-zeta basis, and MP2 in a quadruple-zeta one, in the DFT code (3 atoms): 37 s on 8 vCPUs (AMD EPYC).", "CCSD(T) in a triple-zeta basis, and MP2 in a quadruple-zeta one, in the DFT code, 2 runs (1 to 2 atoms): 4 to 16 s each on 4 vCPUs (AMD EPYC).", "PBE0-D3(BJ) single points of the two unrelaxed fragments, in the DFT code (2 atoms): 7 s on 4 vCPUs (AMD EPYC)."]}